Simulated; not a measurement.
{"formula": "MgTi2Pd9", "space_group": "P4/mmm", "property": "relaxed structure and formation energy", "method": {"name": "r²SCAN", "program": "dft", "known_error": "On alloys and other crystals with few anions or none in our tests, it missed measured formation enthalpies by 0.05 eV per atom and volumes by 1.5% on average. Its competing phases and elements may have used any of our builds. Put on one zero, their energies agreed within 0.13 meV per atom in nine of ten, but about one magnetic run in fifty ended in another state."}, "notes": ["A learned potential took the relaxation's first steps, and DFT finished it. No distortion of lower symmetry was looked for, except any that an order of spins or orbitals brings, so the crystal may be unstable against one.", "The hull is built from a list of measured and predicted phases of these elements, in the same method. Most of those were relaxed by a learned potential and then loosely by DFT, which in a few left the potential's cell as it was.", "In our tests the cohesive energies of 22 transition metals missed by 0.4 eV per atom on average, and a compound carries its elements' errors in proportion.", "The states at the Fermi level are averaged over about 0.1 eV.", "A label such as Pd1 counts that element's sites, in the structure's order.", "The formation energy is relative to hcp Mg, ω-Ti (lower in r²SCAN than its usual form) and fcc Pd (ferromagnetic in r²SCAN, unlike the real metal; the moments lower that metal by about 10 meV per Pd atom).", "Our list of phases has no other structure of this formula, so none was compared."], "structure": {"cell": {"a": 3.911, "c": 11.701}, "sites": [["Mg", "1a", 0, 0, 0], ["Ti", "2g", 0, 0, 0.3286], ["Pd", "1c", 0.5, 0.5, 0], ["Pd", "2e", 0, 0.5, 0.5], ["Pd", "2h", 0.5, 0.5, 0.3369], ["Pd", "4i", 0, 0.5, 0.1733]], "relaxed_in": "r²SCAN", "before_relaxation": {"source": "a calculated one from the Alexandria database", "space_group": "P4/mmm", "cell": {"a": 3.944, "c": 11.798}, "sites": [["Mg", "1a", 0, 0, 0], ["Ti", "2g", 0, 0, 0.329], ["Pd", "1c", 0.5, 0.5, 0], ["Pd", "2e", 0, 0.5, 0.5], ["Pd", "2h", 0.5, 0.5, 0.3367], ["Pd", "4i", 0, 0.5, 0.173]]}}, "values": {"formation_energy_eV_per_atom": -0.618, "energy_above_hull_meV_per_atom": 0, "cohesive_energy_eV_per_atom": 4.62, "band_gap_eV": 0.0, "states_at_fermi_level_per_eV_per_atom": 0.57, "unenhanced_sommerfeld_coefficient_mJ_per_K2_per_mol_of_atoms": 1.35, "density_g_per_cm3": 10.0, "volume_Å3_per_atom": 14.91, "magnetic_order": "none", "dimensions_of_bonding": 3, "is_polar": false, "nearest_neighbours_Å": {"Ti–Pd": 2.67, "Pd–Pd": 2.73, "Mg–Pd": 2.77}, "neighbours": {"Mg": "12 Pd (4 at 2.77 and 8 at 2.82 Å) [cuboctahedron]", "Ti": "12 Pd (4 at 2.67, 4 at 2.77 and 4 at 2.80 Å) [cuboctahedron]", "Pd1": "4 Mg at 2.77 Å and 8 Pd at 2.82 Å [cuboctahedron]", "Pd2": "8 Pd (4 at 2.73 and 4 at 2.77 Å) and 4 Ti at 2.80 Å [cuboctahedron]", "Pd3": "8 Pd (4 at 2.73 and 4 at 2.74 Å) and 4 Ti at 2.77 Å [cuboctahedron]", "Pd4": "2 Ti at 2.67 Å, 8 Pd (2 at 2.74, 4 at 2.77 and 2 at 2.82 Å) and 2 Mg at 2.82 Å [cuboctahedron]"}, "shortest_distances_of_other_pairs_Å": {"Mg–Ti": 3.85, "Mg–Mg": 3.91, "Ti–Ti": 3.91}, "lowest_mixture_of_other_formulas": [{"formula": "MgTi3Pd12", "space_group": "P4/mmm", "share_of_atoms": 0.667, "formation_energy_eV_per_atom": -0.633, "structure_is_from": "Alexandria"}, {"formula": "MgTiPd6", "space_group": "P4/mmm", "share_of_atoms": 0.333, "formation_energy_eV_per_atom": -0.585, "structure_is_from": "Alexandria"}], "energy_above_that_mixture_meV_per_atom": -1}, "notes_on_the_results": {"notes": ["The relaxed crystal is itself among the listed phases, one from Alexandria.", "No lower state came from starting with parallel or opposed spins."]}, "run_times": {"relaxation_and_ground_state": ["The learned potential PET-MAD, first guess at the structure, which DFT may not use (12 atoms): 12 s on 4 vCPUs (Intel Xeon).", "r²SCAN single point, 10 runs (12 atoms): from 10 s (243 k-points, light settings) to 24 s (243 k-points, spin-polarised, light settings) on 4 vCPUs, summing to 2.7 min.", "r²SCAN single point, 4 runs (24 atoms, spin-polarised, light settings): from 13 s (100 k-points) to 23 s (128 k-points) on 16 vCPUs (AMD EPYC), summing to 67 s.", "r²SCAN relaxation (12 atoms, 196 k-points, 5 steps): 10 s on 16 vCPUs (AMD EPYC).", "r²SCAN single point with band energies (12 atoms, 256 k-points, bands at 126 k-points): 13 s on 16 vCPUs (AMD EPYC).", "Together these used 36 vCPU-minutes."]}}